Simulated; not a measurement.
{"formula": "Ba4Mn3O10", "space_group": "Cmce", "property": "a calculation that gave no result", "of": {"calculation": "magnetocrystalline anisotropy", "settings": {"functional": "r2SCAN", "self-consistent": false}}, "method": {"name": "magnetocrystalline anisotropy, for the crystal as relaxed in r²SCAN+U (U = 1.7 eV on Mn)", "program": "dft"}, "notes": ["The remaining notes are on the crystal's structure and ground state.", "In our tests on oxides, the gap in r²SCAN with a U missed measured ones by 0.5 eV on average, and was about as often too wide as too narrow.", "r²SCAN+U can choose the wrong magnetic order, or give one to a crystal that really has none."], "caution": "The crystal's structure or ground state is in some doubt; see the notes after the results.", "structure": {"cell": {"a": 5.692, "b": 13.131, "c": 12.782}, "sites": [["Ba", "8f", 0, 0.0385, 0.3587], ["Ba", "8f", 0, 0.2442, 0.111], ["Mn", "4a", 0, 0, 0], ["Mn", "8f", 0, 0.1239, 0.8472], ["O", "8e", 0.25, 0.383, 0.25], ["O", "8f", 0, 0.0331, 0.1447], ["O", "8f", 0, 0.2384, 0.3535], ["O", "16g", 0.2193, 0.1027, 0.9619]], "relaxed_in": "r²SCAN+U (U = 1.7 eV on Mn)", "starting_structure": "a calculated one from the Materials Project"}, "ground_state": {"method": "r²SCAN+U", "program": "dft", "energy_above_hull_meV_per_atom": 0, "magnetic_order": "antiferromagnetic"}, "notes_on_the_results": {"notes": ["The anisotropy is not settled, since the spins' response to spin–orbit coupling comes out unstable. An unstable response may be the method's fault, or the calculated collinear order may be no minimum.", "The remaining notes are on the crystal's structure and ground state.", "In rougher runs, whose k-points may differ, another magnetic order has nearly the lowest one's energy, and a gap in r²SCAN+U that is about 0.3 eV narrower."]}, "run_times": {"this_calculation": ["r²SCAN single point with force-theorem magnetic anisotropy, stopped by an error, 3 runs (34 atoms, 24 k-points, spin-polarised): 65 s to 2.4 min each on 16 vCPUs (AMD EPYC), summing to 4.8 min."]}}